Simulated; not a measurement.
{"formula": "Ba4CeMn3O12", "space_group": "R-3m", "property": "Bader charges", "method": {"name": "r²SCAN+U (U = 1 eV on Ce and 1.7 eV on Mn), with Bader's analysis of the density", "program": "our DFT code", "known_error": "In our tests on over 100 crystals, our DFT code's and VASP's mean charges of an element differed by 0.01 e in the median, and by about 0.3 e at most, in perchlorates, where our DFT code's match a calculation with all the electrons."}, "notes": ["A Bader charge is not an oxidation state: in a salt it's usually smaller, and in an alloy it also counts how the atoms share the space.", "Our own script averages the atoms' charges, and gives any maximum of the density on a bond between two like atoms of a non-metal or metalloid to those atoms.", "The remaining notes are on the crystal's structure and ground state.", "In our tests on oxides, the gap in r²SCAN with a U missed measured ones by 0.5 eV on average, and was about as often too wide as too narrow.", "r²SCAN+U can choose the wrong magnetic order, or give one to a crystal that really has none."], "structure": {"cell": {"a": 5.815, "c": 28.768}, "sites": [["Ba", "6c", 0, 0, 0.1311], ["Ba", "6c", 0, 0, 0.2816], ["Ce", "3a", 0, 0, 0], ["Mn", "3b", 0, 0, 0.5], ["Mn", "6c", 0, 0, 0.4133], ["O", "18h", 0.1463, 0.8537, 0.4581], ["O", "18h", 0.1558, 0.8442, 0.6218]], "relaxed_in": "r²SCAN+U (U = 1 eV on Ce and 1.7 eV on Mn)", "starting_structure": "a measured one from the Crystallography Open Database"}, "values": {"mean_charges_e": {"Ba": 1.61, "Ce": 2.33, "Mn": 1.96, "O": -1.22}, "mean_basin_volumes_Å3": {"Ba": 22.7, "Ce": 14.7, "Mn": 6.6, "O": 13.0}}, "ground_state": {"method": "r²SCAN+U", "program": "our DFT code", "energy_above_hull_meV_per_atom": 0, "magnetic_order": "antiferromagnetic"}, "run_times": {"this_property": ["Our DFT code, r²SCAN+U single point with Bader charges (40 atoms, 100 k-points, spin-polarised): 2.0 min on 16 vCPUs (AMD EPYC)."]}}